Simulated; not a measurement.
{"formula": "CaRhAl11", "space_group": "C2/m", "property": "relaxed structure and formation energy", "method": {"name": "r²SCAN", "program": "dft", "known_error": "On alloys and other crystals with few anions or none in our tests, it missed measured formation enthalpies by 0.05 eV per atom and volumes by 1.5% on average. Its competing phases and elements may have used any of our builds. Put on one zero, their energies agreed within 0.13 meV per atom in nine of ten, but about one magnetic run in fifty ended in another state."}, "notes": ["A learned potential took the relaxation's first steps, and DFT finished it. No distortion of lower symmetry was looked for, except any that an order of spins or orbitals brings, so the crystal may be unstable against one.", "The hull is built from a list of measured and predicted phases of these elements, in the same method. Most of those were relaxed by a learned potential and then loosely by DFT, which in a few left the potential's cell as it was.", "In our tests the cohesive energies of 22 transition metals missed by 0.4 eV per atom on average, and a compound carries its elements' errors in proportion.", "The states at the Fermi level are averaged over about 0.1 eV.", "A label such as Al1 counts that element's sites, in the structure's order.", "The formation energy is relative to fcc Ca, fcc Rh and fcc Al.", "Our list of phases has no other structure of this formula, so none was compared."], "structure": {"cell": {"a": 5.189, "b": 12.719, "c": 7.109, "beta": 110.53}, "sites": [["Ca", "2a", 0, 0, 0], ["Rh", "2d", 0, 0.5, 0.5], ["Al", "2c", 0, 0, 0.5], ["Al", "4e", 0.25, 0.25, 0], ["Al", "8j", 0.1077, 0.3907, 0.227], ["Al", "8j", 0.1808, 0.1748, 0.3582]], "relaxed_in": "r²SCAN", "before_relaxation": {"source": "a calculated one from the Alexandria database", "space_group": "C2/m", "cell": {"a": 5.184, "b": 12.746, "c": 7.229, "beta": 108.69}, "sites": [["Ca", "2a", 0, 0, 0], ["Rh", "2d", 0, 0.5, 0.5], ["Al", "2c", 0, 0, 0.5], ["Al", "4e", 0.25, 0.25, 0], ["Al", "8j", 0.1113, 0.3907, 0.2287], ["Al", "8j", 0.1819, 0.175, 0.359]]}}, "values": {"formation_energy_eV_per_atom": -0.27, "energy_above_hull_meV_per_atom": 54, "cohesive_energy_eV_per_atom": 3.89, "band_gap_eV": 0.0, "states_at_fermi_level_per_eV_per_atom": 0.36, "unenhanced_sommerfeld_coefficient_mJ_per_K2_per_mol_of_atoms": 0.84, "density_g_per_cm3": 3.32, "volume_Å3_per_atom": 16.9, "magnetic_order": "none", "dimensions_of_bonding": 3, "is_polar": false, "nearest_neighbours_Å": {"Al–Al": 2.59, "Rh–Al": 2.59, "Ca–Al": 3.26}, "neighbours": {"Ca": "18 Al at 3.26 to 3.55 Å and 2 Rh at 3.59 Å", "Rh": "10 Al (2 at 2.59, 4 at 2.60 and 4 at 2.74 Å) and 2 Ca at 3.59 Å [icosahedron]", "Al1": "2 Rh at 2.59 Å, 8 Al (4 at 2.66 and 4 at 2.74 Å) and 2 Ca at 3.55 Å [icosahedron]", "Al2": "10 Al at 2.59 to 2.90 Å and 2 Ca at 3.43 Å [icosahedron]", "Al3": "1 Rh at 2.60 Å, 9 Al at 2.66 to 3.02 Å and 2 Ca at 3.30 and 3.31 Å [distorted icosahedron]", "Al4": "12 Al at 2.69 to 3.22 Å, 1 Rh at 2.74 Å and 1 Ca at 3.26 Å"}, "lowest_mixture_of_other_formulas": [{"formula": "CaRh2Al10", "space_group": "Cmcm", "share_of_atoms": 0.5, "formation_energy_eV_per_atom": -0.566, "structure_is_from": "Alexandria"}, {"formula": "Al", "share_of_atoms": 0.385}, {"formula": "CaAl2", "space_group": "Fd-3m", "share_of_atoms": 0.115, "formation_energy_eV_per_atom": -0.363, "structure_is_from": "the Materials Project"}], "energy_above_that_mixture_meV_per_atom": 54}, "notes_on_the_results": {"notes": ["No moments survive from a start with parallel spins."]}, "run_times": {"relaxation_and_ground_state": ["The learned potential PET-MAD, first guess at the structure, which DFT may not use (13 atoms): 11 s on 4 vCPUs (AMD EPYC).", "r²SCAN single point, 2 runs (13 atoms): 9 s (160 k-points, light settings) and 16 s (48 k-points, spin-polarised) on 4 vCPUs (AMD EPYC).", "r²SCAN single point, 2 runs (13 atoms): 8 s (450 k-points) and 8 s (160 k-points, spin-polarised, light settings) on 16 vCPUs (Intel Xeon).", "r²SCAN relaxation, 2 runs (13 atoms, 7 steps): 11 s (192 k-points) and 17 s (450 k-points) on 16 vCPUs (AMD EPYC).", "r²SCAN single point with band energies (13 atoms, 240 k-points, bands at 330 k-points): 10 s on 16 vCPUs (AMD EPYC).", "Together these used 17 vCPU-minutes."]}}